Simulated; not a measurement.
{"formula": "TaMnFeGe", "space_group": "F-43m", "property": "second-order optical susceptibility", "method": {"name": "r²SCAN perturbation theory to third order, for the electrons at low frequency with the ions held", "program": "The DFT code, with our own scripts for the figures over directions", "known_error": "In our tests on CdTe, ZnGeP₂, GaAs and ZnO, whose gaps in r²SCAN are under 1.5 eV, the largest entries were 1.2, 1.2, 1.35 and 3.2 times those measured with infrared light (ZnO's by Zu et al., arXiv:2304.14532), and a smaller entry was far rougher."}, "notes": ["The response has local fields but no excitons, and keeps r²SCAN's own gap, which is about 0.6 eV on its k-mesh, though a mesh can miss the band edges.", "d is half of χ⁽²⁾, in Voigt's notation with x, y and z along a, b and c. Symmetry, and Kleinman's at low frequency, gives the entries that aren't listed, and all change sign in the inverted crystal.", "A powder's d is Kurtz and Perry's root mean square over orientations, which ignores phase matching. The largest d is a size, without its sign.", "A direction in square brackets is a lattice vector's.", "The values leave out spin–orbit coupling.", "The remaining notes are on the crystal's structure and ground state.", "r²SCAN puts the magnetic metals Cr, Fe and Co too low in energy beside many of their compounds, so one that has been made can seem unstable, most of all where that element is among its competing phases.", "In an intermetallic compound, boride, carbide or silicide of a transition metal, the gap in r²SCAN can be too wide as well as too narrow."], "structure": {"cell": {"a": 5.872}, "sites": [["Ta", "4a", 0, 0, 0], ["Mn", "4c", 0.25, 0.25, 0.25], ["Fe", "4d", 0.75, 0.75, 0.75], ["Ge", "4b", 0.5, 0.5, 0.5]], "relaxed_in": "r²SCAN", "starting_structure": "a calculated one from the Open Quantum Materials Database"}, "values": {"powder_d_pm_per_V": 13.5, "largest_d_with_pump_and_harmonic_polarised_alike_pm_per_V": 18.4, "light_polarised_for_that_d": "along [111]", "d_pm_per_V": {"d14": -16.0}, "refractive_index": 5.278, "miller_ratio_pm_per_V": 0.001}, "ground_state": {"method": "r²SCAN", "program": "dft", "energy_above_hull_meV_per_atom": 171, "magnetic_order": "none"}, "notes_on_the_results": {"notes": ["Miller's ratio is the powder's d over the cube of the mean linear susceptibility. The run bounds its own numerical error at 0.10 pm/V in an entry of d."]}, "run_times": {"this_property": ["r²SCAN DFPT Raman tensors and χ⁽²⁾ with their ground state (4 atoms, 6×6×6 k-mesh, 10×10×10 k-mesh for the density and further k-points of its own for the field's response): 28 s on 16 vCPUs (AMD EPYC)."]}}